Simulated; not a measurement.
{"material": "amorphous Ge₃₂Te₆₀Se₈", "nominal_atomic_percent": {"Ge": 32.0, "Se": 8.0, "Te": 60.0}, "how_its_cells_were_made": "A learned potential (a NEP) cooled 6 melts of about 100 atoms (starting temperature 1200 K) at 0.7 K/ps, under 0.3 GPa, and another, PET-MAD, annealed them. VASP, in r²SCAN+rVV10 without spin, then relaxed each glass's atoms and volume at 0 K. The melts were cooled under a load, which was chosen to bring six trial glasses near their measured densities. So fast a quench leaves more disorder than a real glass has, and the composition may really crystallise or unmix.", "cell": "Number 5 of 6. One cell's values scatter about the glass's.", "atoms_in_the_cell": {"Ge": 32, "Se": 8, "Te": 60}, "structure": {"method": "A learned potential's quench, last relaxed in r²SCAN+rVV10 by our DFT code.", "cubic_cell_side_angstrom": 14.849, "positions_angstrom": {"Ge": [[6.25, 5.89, 5.02], [3.05, 12.12, 12.31], [3.69, 3.35, 7.67], [4.68, 8.75, 11.53], [1.68, 8.05, 14.07], [9.31, 4.87, 1.44], [9.0, 13.93, 3.72], [10.62, 12.01, 10.63], [5.68, 4.85, 2.7], [11.65, 8.43, 12.25], [3.37, 0.94, 11.09], [2.64, 5.39, 4.83], [4.03, 7.61, 0.01], [0.05, 2.76, 9.72], [2.97, 0.14, 1.5], [1.31, 12.89, 4.32], [0.56, 2.39, 4.08], [6.95, 5.18, 13.56], [6.42, 12.52, 1.78], [2.92, 14.45, 9.07], [1.2, 10.32, 6.26], [14.29, 6.35, 11.12], [6.71, 1.4, 0.82], [14.17, 11.26, 14.08], [10.25, 0.84, 10.13], [11.43, 1.49, 4.34], [4.54, 10.96, 8.25], [12.74, 6.04, 0.21], [9.63, 10.97, 0.18], [0.61, 14.46, 0.77], [11.35, 4.11, 9.01], [8.58, 6.88, 7.36]], "Se": [[9.28, 2.88, 9.36], [2.65, 10.91, 4.44], [12.6, 2.81, 7.41], [6.62, 14.0, 3.67], [7.76, 6.47, 0.56], [6.26, 9.89, 6.91], [0.61, 13.27, 13.53], [13.7, 0.75, 4.59]], "Te": [[13.08, 5.28, 2.67], [0.27, 5.7, 13.79], [5.34, 11.17, 10.7], [7.65, 2.67, 13.46], [10.07, 10.62, 6.9], [11.24, 3.92, 5.41], [0.8, 9.86, 0.87], [10.59, 0.76, 12.73], [4.27, 8.09, 2.54], [6.8, 10.01, 2.24], [1.66, 5.02, 10.04], [2.59, 0.37, 4.17], [14.44, 12.68, 2.4], [11.79, 8.44, 0.09], [2.46, 9.36, 8.3], [10.43, 0.54, 2.06], [9.52, 10.27, 12.24], [12.41, 13.63, 11.83], [7.88, 6.36, 11.37], [7.16, 4.65, 7.23], [8.09, 7.8, 4.95], [0.01, 12.64, 6.59], [5.76, 1.84, 6.72], [12.72, 4.1, 11.27], [5.57, 6.79, 10.01], [9.99, 14.81, 5.97], [1.7, 1.43, 7.69], [4.56, 14.35, 12.8], [12.65, 0.26, 9.31], [7.78, 3.1, 2.81], [4.13, 3.26, 4.33], [14.27, 8.46, 5.77], [0.12, 6.48, 8.22], [6.49, 1.14, 9.41], [8.16, 13.29, 14.81], [4.14, 2.32, 0.62], [11.97, 12.5, 0.04], [12.99, 9.74, 3.73], [8.04, 9.27, 8.65], [1.43, 12.7, 10.17], [4.5, 13.36, 7.27], [8.75, 13.55, 9.68], [11.13, 6.57, 8.04], [4.77, 3.06, 10.36], [13.7, 1.5, 0.46], [2.04, 8.8, 11.6], [10.55, 6.36, 3.23], [11.93, 12.04, 4.99], [0.7, 3.33, 1.49], [0.51, 4.42, 5.98], [10.9, 4.29, 14.23], [5.77, 9.23, 13.83], [3.86, 12.53, 1.29], [13.7, 10.19, 11.74], [9.58, 11.38, 3.47], [4.11, 7.12, 6.06], [4.35, 5.27, 13.71], [12.01, 10.6, 8.89], [1.13, 1.87, 12.03], [1.94, 6.35, 2.53]]}}, "density": {"method": "The volume that VASP's r²SCAN+rVV10 gave after the learned potential's quench.", "known_error": "It was about 4% under the measured density in 32 chalcogenide glasses and films.", "g_per_cm3": 5.38}, "thermal_conductivity": {"method": "Calculated by the harmonic theory of Allen and Feldman, in r²SCAN+rVV10 without spin, by our plane-wave PAW DFT code. That relaxed the cell's atoms again at its volume, to 0.003 eV/Å, and found its force constants by perturbation theory, at 300 eV and Γ. They were interpolated to 4×4×4 wavevectors, with the long-ranged forces of the Born charges. A mode's diffusivity sums its couplings to the others by the heat flux, and we gave that sum's delta function a Gaussian's standard deviation of 0.3 meV, which is four spacings of the lower half of the modes. The modes have Bose–Einstein statistics, and the structure is frozen at every temperature. Anharmonicity, the long free paths of sound waves, any electrons' heat and a film's interfaces are left out.", "known_error": "It usually reads low, and it failed its check on changes. For about 35 chalcogenide glasses and films at room temperature, it gave a median of about 0.75 of the measured value, and 0.6 to 1.15 for eight in ten. Most bulk selenides read about 0.7, as did Ge₂Sb₂Te₅, the best-measured film, while one laboratory's films and two Te-rich glasses mostly read high. It followed the changes among bulk Ge–Ga–Se glasses, but among like tellurides it did worse than assuming none. Other temperatures are unchecked, and many such glasses soften or crystallise below 600 K.", "at_300_k_w_per_m_k": 0.141, "along_x_y_and_z_at_300_k_w_per_m_k": [0.145, 0.143, 0.135], "by_temperature_w_per_m_k": {"100 K": 0.131, "150 K": 0.137, "200 K": 0.139, "250 K": 0.14, "300 K": 0.141, "400 K": 0.141, "500 K": 0.142, "600 K": 0.142}}, "dielectric_response": {"method": "Perturbation theory in r²SCAN+rVV10 by our DFT code, on one shifted k-point, with the ions' part from the harmonic modes at Γ. One soft mode can dominate that part in a cell.", "known_error": "These weren't checked against measurements, and defect levels in a quenched cell's gap can inflate them. In 99 chalcogenide cells the electronic constant was a median 6% above that of a method in VASP, and the static one 9%. In this cell, the program warned that the k-points may be too few for this response.", "electronic_dielectric_constant": 16.9, "static_dielectric_constant": 33.0, "mean_born_charges_e": {"Ge": 2.22, "Se": -1.58, "Te": -0.98}}, "run_times": ["r²SCAN+rVV10 relaxation, perturbation theory with a field and Allen–Feldman sums in our DFT code (100 atoms): 2,841 s on 16 vCPUs (AMD EPYC)."]}